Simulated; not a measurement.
{"material": "amorphous Mg₂Y₂O₅ on monolayer WSe₂", "family": "amorphous insulators on monolayer channels", "design": {"channel": "WSe2", "host": "Mg", "guest": "Y", "share": 0.5, "nitrogen": 0}, "what": "one periodic stack of amorphous Mg₂Y₂O₅ and monolayer WSe₂, with two interfaces", "formula": "Mg30W12Y30H8O79Se24", "method": "A stack is periodic, with one perfect trigonal prismatic sheet of 12 formula units between the two faces of a film of the insulator. The film was melted and quenched alone by the learned potential PET-MAD, with every mass set to 25 u, and four hydrogens on each face, which extra anions balance (two H₂O in an oxide). Restraints kept it within 21 Å, the anions apart, and each hydrogen on an anion near its face. That potential, with D3's dispersion, laid the sheet on the film and set the stack's height. Then r²SCAN+rVV10 relaxed its atoms for up to about eight steps at Γ, and r²SCAN at one other k-point lined up the sheet and the film's middle by the potentials at their atoms. The insulator's edges are medians over 6 cells of the glass alone, which PET-MAD quenched and r²SCAN relaxed. They are from PBE0 with 1/ε∞ of exact exchange, in one snapshot of PET-MAD's zero-point and 300 K vibrations. The sheet is cut from the 2H crystal, as r²SCAN+rVV10 relaxes that. Its edges are the free sheet's in HSE06, each moved as spin–orbit coupling moves r²SCAN's. The code is our DFT code, but for the crystal, the spin–orbit shifts and the glass's ε∞, which are VASP's.", "check_against_measurements": {"summary": "This method failed its check, against 20 barriers for holes by photoemission on MoS₂ and WS₂ of one or more layers. A change of insulator was 1.31 eV off (root mean square), where 0.5 was allowed and predicting no change gives 1.28. The values were 1.0 eV off, and the worst, one each of TiO₂ and ZnO, 2.5 eV. Three changes of channel on silica were 0.95 eV off, against 0.57. Six conduction edges by internal photoemission were from 0.4 eV too low to 1.4 eV too high. These figures are from before hydrogen was tethered to the anions in the melt. The channel's gap, which the barrier for electrons subtracts, is unchecked, as are the density, the permittivity and the bonds.", "properties": {}}, "caveats": ["The barriers rest on the dipoles of the film's faces, which the potential and the assumed amount of hydrogen set, and the standard errors leave that out. The potential feels no long-range field, and nothing keeps a film unpolarised. So a stack's barriers are for the film's middle, between faces whose own can differ by 2 eV. An insulator that is grown on a sheet may meet it quite differently, and its screening of the sheet's gap isn't included.", "A stack has a gap if r²SCAN gives it over 0.3 eV at its one k-point. The others are averaged in, and the mean is unsound if they are the majority.", "By our own rule, a cell is partly crystallised if its cations' strongest Bragg peak is over half a perfect crystal's. Glassy ones have 0.15 to 0.4 of it, and some lie between.", "The hybrid's gaps of these glasses can miss those of real films by about 2 eV either way. Silica's is 9.9 eV against a measured 8.9 (Afanas'ev and Stesmans, 2000).", "The quick quench leaves defects in some films, such as molecules of water, or silicon with under four anions."], "this_stack": {"electron_barrier_ev": 2.405, "hole_barrier_ev": 1.5, "r2scan_gap_at_one_k_point_ev": 1.387}, "mean_of_all_stacks": {"electron_barrier_ev": 2.53, "hole_barrier_ev": 1.376, "percent_with_a_gap": 100.0}, "partly_crystallised": false, "strongest_bragg_peak_of_the_cations": 0.318, "closest_pair_across_without_hydrogen": {"atoms": "Se–O", "angstrom": 3.11}, "hydrogens_on_no_anion": 0, "oxygens_with_two_or_more_hydrogens": 0, "quench_ps": 15.3, "structure_from_learned_potential": {"lattice_angstrom": [[11.424, 0.0, 0.0], [-5.712, 9.894, 0.0], [0.0, 0.0, 26.325]], "sites_fractional": [["W", 0.1639, 0.65, 0.0694], ["Se", 0.831, 0.3161, 0.0063], ["Se", 0.8304, 0.3171, 0.1333], ["W", 0.3297, 0.9816, 0.069], ["Se", 0.9973, 0.6486, 0.0056], ["Se", 0.9969, 0.6508, 0.132], ["W", 0.1626, 0.1492, 0.0686], ["Se", 0.8307, 0.8181, 0.0049], ["Se", 0.8301, 0.8162, 0.1316], ["W", 0.3305, 0.4835, 0.0689], ["Se", 0.9968, 0.151, 0.0059], ["Se", 0.9973, 0.1489, 0.1328], ["W", 0.4974, 0.8181, 0.0687], ["Se", 0.1631, 0.4826, 0.0064], ["Se", 0.1643, 0.4839, 0.1329], ["W", 0.4966, 0.316, 0.0685], ["Se", 0.1643, 0.9835, 0.0053], ["Se", 0.162, 0.9815, 0.1308], ["W", 0.6645, 0.6517, 0.0679], ["Se", 0.3302, 0.3164, 0.0055], ["Se", 0.33, 0.3145, 0.1311], ["W", 0.8306, 0.9837, 0.069], ["Se", 0.4963, 0.6503, 0.0054], ["Se", 0.4993, 0.6525, 0.1309], ["W", 0.6658, 0.15, 0.0701], ["Se", 0.33, 0.8159, 0.0056], ["Se", 0.3307, 0.8171, 0.1324], ["W", 0.8311, 0.483, 0.0691], ["Se", 0.4997, 0.1491, 0.0078], ["Se", 0.4958, 0.149, 0.1321], ["W", 0.9958, 0.8155, 0.0682], ["Se", 0.6639, 0.4828, 0.0054], ["Se", 0.662, 0.4841, 0.1306], ["W", 0.9967, 0.3162, 0.07], ["Se", 0.6645, 0.9844, 0.0058], ["Se", 0.664, 0.9828, 0.1325], ["Y", 0.6754, 0.8077, 0.6512], ["O", 0.7443, 0.8242, 0.5714], ["O", 0.9861, 0.4087, 0.2923], ["Y", 0.2481, 0.3669, 0.7593], ["O", 0.5516, 0.9211, 0.5424], ["O", 0.2896, 0.4108, 0.5391], ["Y", 0.7103, 0.6052, 0.5811], ["O", 0.8359, 0.513, 0.4667], ["O", 0.7869, 0.5061, 0.2431], ["Mg", 0.0817, 0.3865, 0.4402], ["O", 0.5417, 0.7553, 0.3444], ["O", 0.8141, 0.886, 0.4518], ["O", 0.4909, 0.1393, 0.7983], ["O", 0.7506, 0.1474, 0.735], ["Mg", 0.2633, 0.5784, 0.5274], ["O", 0.5492, 0.5865, 0.6372], ["O", 0.8941, 0.5112, 0.7616], ["Y", 0.0639, 0.0541, 0.2976], ["O", 0.5398, 0.8674, 0.7892], ["Y", 0.6301, 0.8167, 0.4988], ["Y", 0.0299, 0.06, 0.4421], ["O", 0.4113, 0.6613, 0.4776], ["Mg", 0.7981, 0.3382, 0.7257], ["Mg", 0.4644, 0.1111, 0.4915], ["Mg", 0.3662, 0.6203, 0.3755], ["O", 0.6811, 0.401, 0.5716], ["Mg", 0.0095, 0.7639, 0.6163], ["Mg", 0.396, 0.1426, 0.2932], ["O", 0.4602, 0.2887, 0.4908], ["O", 0.0525, 0.8715, 0.4461], ["O", 0.7286, 0.4376, 0.3453], ["O", 0.1161, 0.1536, 0.7219], ["Mg", 0.7966, 0.5339, 0.8219], ["Y", 0.4831, 0.9102, 0.3299], ["O", 0.7496, 0.6676, 0.3838], ["Mg", 0.6639, 0.3692, 0.498], ["Y", 0.1738, 0.9121, 0.5169], ["O", 0.8847, 0.8649, 0.3061], ["Y", 0.8295, 0.6502, 0.7238], ["O", 0.0145, 0.6621, 0.3576], ["O", 0.6876, 0.7377, 0.7275], ["O", 0.1622, 0.9698, 0.8239], ["O", 0.6803, 0.1687, 0.6112], ["O", 0.3574, 0.2727, 0.6035], ["O", 0.5902, 0.9217, 0.4288], ["Mg", 0.992, 0.29, 0.3459], ["O", 0.4401, 0.4944, 0.3943], ["O", 0.6345, 0.4871, 0.7674], ["Mg", 0.8741, 0.4887, 0.3952], ["Y", 0.4342, 0.4737, 0.4745], ["O", 0.9554, 0.5559, 0.6059], ["O", 0.2994, 0.7531, 0.3871], ["Y", 0.9715, 0.2104, 0.6873], ["O", 0.834, 0.7119, 0.6466], ["Mg", 0.0398, 0.4897, 0.7918], ["O", 0.8747, 0.734, 0.8052], ["Mg", 0.7111, 0.1109, 0.5448], ["Mg", 0.6012, 0.2215, 0.8633], ["O", 0.3342, 0.9714, 0.3235], ["Mg", 0.5125, 0.4717, 0.8265], ["Y", 0.3909, 0.7183, 0.7406], ["O", 0.3615, 0.1033, 0.6815], ["O", 0.5606, 0.2388, 0.2518], ["O", 0.4281, 0.3209, 0.3176], ["Y", 0.6788, 0.7943, 0.8063], ["O", 0.5384, 0.8543, 0.2541], ["Y", 0.3317, 0.4484, 0.625], ["O", 0.2362, 0.0964, 0.2473], ["O", 0.1917, 0.7846, 0.6425], ["Y", 0.2639, 0.3093, 0.3671], ["O", 0.9331, 0.3732, 0.6727], ["O", 0.3633, 0.4762, 0.2327], ["Mg", 0.2968, 0.234, 0.5351], ["Y", 0.1942, 0.8782, 0.3854], ["Mg", 0.6684, 0.058, 0.669], ["O", 0.119, 0.0772, 0.5225], ["O", 0.214, 0.7348, 0.5228], ["O", 0.376, 0.0362, 0.5603], ["Mg", 0.2196, 0.1624, 0.655], ["O", 0.6577, 0.3385, 0.6821], ["Mg", 0.3896, 0.8229, 0.4541], ["Mg", 0.4837, 0.6646, 0.2763], ["Y", 0.7384, 0.1367, 0.4171], ["O", 0.9128, 0.3432, 0.4041], ["O", 0.5118, 0.8626, 0.6666], ["Y", 0.7499, 0.3085, 0.2911], ["O", 0.662, 0.1209, 0.34], ["Mg", 0.8672, 0.1691, 0.8044], ["O", 0.6599, 0.1952, 0.487], ["O", 0.2944, 0.6136, 0.298], ["O", 0.0954, 0.9693, 0.6272], ["Y", 0.0204, 0.9812, 0.7735], ["Mg", 0.7964, 0.373, 0.6236], ["Y", 0.3789, 0.8427, 0.5933], ["O", 0.8924, 0.1293, 0.5293], ["Y", 0.8405, 0.656, 0.3097], ["O", 0.7329, 0.18, 0.8418], ["Mg", 0.5348, 0.5446, 0.7169], ["O", 0.0345, 0.3216, 0.7785], ["O", 0.1197, 0.2614, 0.3015], ["O", 0.177, 0.2795, 0.4472], ["O", 0.8571, 0.9951, 0.8052], ["O", 0.984, 0.5655, 0.8537], ["O", 0.4285, 0.1468, 0.8979], ["Mg", 0.5818, 0.4911, 0.3546], ["Mg", 0.1982, 0.9295, 0.6801], ["O", 0.9025, 0.0958, 0.3799], ["O", 0.3804, 0.363, 0.6998], ["O", 0.5938, 0.6385, 0.8682], ["O", 0.648, 0.4162, 0.8678], ["Y", 0.1187, 0.5706, 0.6572], ["O", 0.1933, 0.6665, 0.7695], ["Y", 0.529, 0.4102, 0.2438], ["O", 0.0759, 0.4412, 0.5091], ["Y", 0.8429, 0.7118, 0.4592], ["Mg", 0.1772, 0.4373, 0.2682], ["Y", 0.4849, 0.2655, 0.7374], ["O", 0.6181, 0.5903, 0.2869], ["Y", 0.9951, 0.5718, 0.5264], ["O", 0.9548, 0.7475, 0.5417], ["Mg", 0.1379, 0.5903, 0.338], ["Mg", 0.3325, 0.1249, 0.8361], ["O", 0.282, 0.6129, 0.6005], ["O", 0.8243, 0.0241, 0.6517], ["O", 0.4386, 0.5725, 0.777], ["O", 0.0964, 0.2412, 0.6178], ["O", 0.3289, 0.9616, 0.454], ["Mg", 0.6046, 0.0583, 0.7896], ["O", 0.1574, 0.0744, 0.37], ["O", 0.6405, 0.6106, 0.5016], ["O", 0.3575, 0.2941, 0.8076], ["O", 0.1748, 0.4538, 0.3768], ["Y", 0.5039, 0.2111, 0.6138], ["O", 0.2472, 0.5061, 0.6966], ["Y", 0.7449, 0.8589, 0.3692], ["Y", 0.0896, 0.7642, 0.8043], ["O", 0.0517, 0.8285, 0.7295], ["Y", 0.9487, 0.0082, 0.5823], ["Mg", 0.078, 0.2875, 0.5419], ["H", 0.3588, 0.5004, 0.198], ["H", 0.2318, 0.0406, 0.2192], ["H", 0.5364, 0.8907, 0.2215], ["H", 0.8367, 0.524, 0.2119], ["H", 0.3942, 0.1099, 0.9306], ["H", 0.6302, 0.6473, 0.9017], ["H", 0.6513, 0.4392, 0.9032], ["H", 0.9986, 0.5601, 0.8894]]}, "structure_after_r2scan": {"lattice_angstrom": [[11.424, 0.0, 0.0], [-5.712, 9.894, 0.0], [0.0, 0.0, 26.325]], "sites_fractional": [["W", 0.1674, 0.5815, 0.0692], ["Se", 0.8328, 0.2466, 0.0056], ["Se", 0.8325, 0.2475, 0.1333], ["W", 0.3334, 0.9128, 0.0696], ["Se", 0.0, 0.5803, 0.0056], ["Se", 0.9999, 0.5812, 0.1322], ["W", 0.1671, 0.082, 0.0695], ["Se", 0.8348, 0.7488, 0.0043], ["Se", 0.8329, 0.7466, 0.1321], ["W", 0.3331, 0.4134, 0.0688], ["Se", 0.0004, 0.0814, 0.0059], ["Se", 0.999, 0.0798, 0.1329], ["W", 0.5001, 0.7488, 0.0685], ["Se", 0.1657, 0.4134, 0.0059], ["Se", 0.1656, 0.4137, 0.1323], ["W", 0.4979, 0.2459, 0.0687], ["Se", 0.1678, 0.9155, 0.0059], ["Se", 0.166, 0.9135, 0.1325], ["W", 0.669, 0.5815, 0.0673], ["Se", 0.3321, 0.2474, 0.0054], ["Se", 0.334, 0.2485, 0.1331], ["W", 0.8332, 0.9135, 0.0688], ["Se", 0.4995, 0.581, 0.005], ["Se", 0.5042, 0.5825, 0.1303], ["W", 0.6672, 0.0808, 0.0696], ["Se", 0.3329, 0.7475, 0.0053], ["Se", 0.334, 0.7469, 0.1332], ["W", 0.8329, 0.413, 0.069], ["Se", 0.5004, 0.0788, 0.0067], ["Se", 0.4995, 0.0809, 0.1332], ["W", 0.9994, 0.7476, 0.0687], ["Se", 0.6658, 0.4115, 0.0049], ["Se", 0.6644, 0.4132, 0.1312], ["W", 0.9984, 0.2467, 0.0694], ["Se", 0.6671, 0.9151, 0.0053], ["Se", 0.6669, 0.9136, 0.1326], ["Y", 0.6777, 0.8294, 0.6507], ["O", 0.7508, 0.8498, 0.5718], ["O", 0.9258, 0.356, 0.2748], ["Y", 0.2517, 0.3917, 0.7609], ["O", 0.5421, 0.9356, 0.5358], ["O", 0.2899, 0.4211, 0.5365], ["Y", 0.7141, 0.6235, 0.5825], ["O", 0.8397, 0.5249, 0.4658], ["O", 0.7844, 0.5154, 0.2402], ["Mg", 0.0858, 0.4182, 0.429], ["O", 0.5182, 0.7531, 0.3417], ["O", 0.8057, 0.8933, 0.4461], ["O", 0.495, 0.1651, 0.8012], ["O", 0.7529, 0.171, 0.7369], ["Mg", 0.2677, 0.5916, 0.5243], ["O", 0.5506, 0.6069, 0.6367], ["O", 0.8984, 0.5357, 0.7614], ["Y", 0.0429, 0.0661, 0.3015], ["O", 0.544, 0.8915, 0.7878], ["Y", 0.6374, 0.8356, 0.4983], ["Y", 0.02, 0.0669, 0.4366], ["O", 0.4179, 0.6765, 0.4742], ["Mg", 0.8003, 0.3615, 0.7258], ["Mg", 0.4676, 0.129, 0.4934], ["Mg", 0.3911, 0.6513, 0.3959], ["O", 0.6807, 0.4181, 0.5728], ["Mg", 0.0118, 0.7808, 0.6141], ["Mg", 0.376, 0.1558, 0.2887], ["O", 0.4669, 0.3053, 0.4941], ["O", 0.0525, 0.8899, 0.4456], ["O", 0.7264, 0.4436, 0.3451], ["O", 0.1207, 0.1758, 0.7261], ["Mg", 0.7992, 0.5583, 0.822], ["Y", 0.4918, 0.9374, 0.3398], ["O", 0.7509, 0.672, 0.3841], ["Mg", 0.6724, 0.3836, 0.4996], ["Y", 0.1716, 0.9348, 0.517], ["O", 0.8851, 0.8647, 0.3055], ["Y", 0.8405, 0.6818, 0.7259], ["O", 0.019, 0.6728, 0.3603], ["O", 0.6949, 0.7623, 0.7269], ["O", 0.1697, 0.9953, 0.8304], ["O", 0.6791, 0.1822, 0.6101], ["O", 0.362, 0.2932, 0.6066], ["O", 0.5829, 0.9352, 0.4254], ["Mg", 0.9336, 0.2564, 0.3345], ["O", 0.4468, 0.5018, 0.399], ["O", 0.6399, 0.5109, 0.7676], ["Mg", 0.8731, 0.4941, 0.3936], ["Y", 0.449, 0.4877, 0.478], ["O", 0.9588, 0.5681, 0.6015], ["O", 0.3086, 0.7839, 0.3902], ["Y", 0.9739, 0.2301, 0.6909], ["O", 0.8402, 0.7262, 0.6471], ["Mg", 0.0434, 0.5151, 0.7928], ["O", 0.8801, 0.7605, 0.8077], ["Mg", 0.7092, 0.1241, 0.5444], ["Mg", 0.6074, 0.2478, 0.865], ["O", 0.3492, 0.0039, 0.3273], ["Mg", 0.5174, 0.499, 0.8261], ["Y", 0.3905, 0.7405, 0.741], ["O", 0.3609, 0.1206, 0.6839], ["O", 0.5359, 0.2493, 0.2446], ["O", 0.4202, 0.3381, 0.3151], ["Y", 0.6825, 0.8193, 0.8054], ["O", 0.5255, 0.8793, 0.2587], ["Y", 0.3294, 0.4639, 0.6253], ["O", 0.2016, 0.0805, 0.2489], ["O", 0.191, 0.7991, 0.6427], ["Y", 0.2601, 0.3353, 0.3649], ["O", 0.9332, 0.3913, 0.6729], ["O", 0.3646, 0.4992, 0.236], ["Mg", 0.3031, 0.2468, 0.5393], ["Y", 0.1994, 0.9077, 0.3859], ["Mg", 0.6699, 0.0793, 0.6707], ["O", 0.1203, 0.1061, 0.5204], ["O", 0.2251, 0.7597, 0.5204], ["O", 0.3734, 0.0558, 0.5613], ["Mg", 0.2204, 0.1819, 0.658], ["O", 0.6544, 0.3491, 0.6826], ["Mg", 0.3886, 0.8489, 0.4611], ["Mg", 0.4303, 0.6804, 0.2749], ["Y", 0.7466, 0.1436, 0.4215], ["O", 0.914, 0.3473, 0.3962], ["O", 0.5137, 0.8834, 0.665], ["Y", 0.7193, 0.305, 0.2878], ["O", 0.6787, 0.1406, 0.3432], ["Mg", 0.8701, 0.1929, 0.8067], ["O", 0.6632, 0.2095, 0.4864], ["O", 0.2375, 0.6292, 0.2779], ["O", 0.097, 0.9866, 0.6257], ["Y", 0.0294, 0.0079, 0.7788], ["Mg", 0.7985, 0.3884, 0.6225], ["Y", 0.3787, 0.8608, 0.5924], ["O", 0.8865, 0.14, 0.5213], ["Y", 0.8465, 0.6592, 0.3085], ["O", 0.734, 0.1979, 0.8454], ["Mg", 0.5401, 0.5679, 0.7167], ["O", 0.0373, 0.346, 0.7801], ["O", 0.106, 0.2795, 0.304], ["O", 0.1449, 0.2874, 0.4421], ["O", 0.8609, 0.0196, 0.8058], ["O", 0.9822, 0.5866, 0.8551], ["O", 0.4393, 0.1781, 0.9045], ["Mg", 0.5831, 0.4984, 0.3555], ["Mg", 0.1978, 0.9461, 0.6803], ["O", 0.8905, 0.0807, 0.3692], ["O", 0.3826, 0.3856, 0.7014], ["O", 0.5972, 0.6649, 0.8683], ["O", 0.651, 0.4412, 0.8685], ["Y", 0.1187, 0.5837, 0.6535], ["O", 0.2016, 0.6932, 0.7762], ["Y", 0.5283, 0.4388, 0.2444], ["O", 0.0838, 0.4636, 0.5001], ["Y", 0.8457, 0.7248, 0.4578], ["Mg", 0.1261, 0.4393, 0.2669], ["Y", 0.4851, 0.2864, 0.7388], ["O", 0.6333, 0.6049, 0.2905], ["Y", 0.0051, 0.5922, 0.523], ["O", 0.96, 0.7638, 0.5399], ["Mg", 0.1722, 0.6414, 0.3434], ["Mg", 0.34, 0.1547, 0.8408], ["O", 0.2834, 0.6289, 0.5974], ["O", 0.8261, 0.0467, 0.6529], ["O", 0.4444, 0.5983, 0.7766], ["O", 0.101, 0.2558, 0.6237], ["O", 0.328, 0.9878, 0.455], ["Mg", 0.6069, 0.0815, 0.7911], ["O", 0.1579, 0.0946, 0.3693], ["O", 0.6489, 0.6339, 0.5032], ["O", 0.3607, 0.3202, 0.8103], ["O", 0.2099, 0.5059, 0.375], ["Y", 0.5053, 0.2282, 0.6164], ["O", 0.2495, 0.5303, 0.6974], ["Y", 0.7311, 0.8462, 0.3619], ["Y", 0.096, 0.7904, 0.8088], ["O", 0.061, 0.8576, 0.7337], ["Y", 0.9563, 0.0423, 0.5842], ["Mg", 0.0874, 0.2941, 0.5171], ["H", 0.3352, 0.5126, 0.2035], ["H", 0.1931, 0.0045, 0.23], ["H", 0.5133, 0.9202, 0.2288], ["H", 0.8489, 0.509, 0.2185], ["H", 0.4046, 0.0974, 0.9245], ["H", 0.6413, 0.6729, 0.9001], ["H", 0.6547, 0.4635, 0.904], ["H", 0.9917, 0.5734, 0.8905]]}, "definitions": "The barrier for holes is the channel's valence edge less the insulator's, and that for electrons is the insulator's conduction edge less the channel's. By our own rule, the glass's valence edge passes over one filled level for every 20 anions, which in oxides usually puts it 0.2 to 0.7 eV under the highest, and with nitrogen can put it further. Its conduction edge passes over up to as many empty levels that are spread over fewer than ten atoms.", "run_times": ["r²SCAN and HSE06 on the channel in our DFT code, 2 runs (3 to 12 atoms): 24 to 45 s each on 16 vCPUs (AMD EPYC, Intel Xeon).", "melt, quench and vibrations of the glass with PET-MAD, 6 runs (108 atoms): 1,428 to 1,977 s each on 4 vCPUs (AMD EPYC).", "r²SCAN relaxation of the glass in our DFT code, 6 runs (108 atoms): 84 to 479 s each on 16 vCPUs (AMD EPYC, Intel Xeon).", "levels of the glass in our DFT code, once with HSE06 and twice with dielectric-dependent PBE0, 6 runs (108 atoms): 195 to 563 s each on 16 vCPUs (AMD EPYC, Intel Xeon).", "melt and quench of the film with PET-MAD, 16 runs (147 atoms): 1,345 to 2,905 s each on 4 vCPUs (AMD EPYC, Intel Xeon).", "relaxation of the sheet on the film with PET-MAD and D3, 16 runs (183 atoms): 555 to 850 s each on 4 vCPUs (AMD EPYC).", "r²SCAN+rVV10 relaxation of the stack in our DFT code, 16 runs (183 atoms): 96 to 164 s each on 16 vCPUs (AMD EPYC, Intel Xeon)."]}